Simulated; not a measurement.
{"formula": "InAs0.622Sb0.378", "space_group": "F-43m", "property": "random alloy", "of": {"alloy": "InAs1-xSbx", "x": 0.378}, "method": {"name": "r²SCAN+rVV10 on a special quasirandom cell of 90 atoms, at 0 K and without the entropy of mixing; the gap is HSE06's without spin–orbit coupling, self-consistent on one k-point, plus what a dense mesh adds in the end members, and with degenerate band edges averaged", "program": "The DFT code, and icet 4.0 for the arrangement", "known_error": "In our tests on 14 alloys of tetrahedral semiconductors, the gap (with spin–orbit coupling, where that was calculated) was on average 0.2 eV narrower than the measured one (mostly at low temperature); outside the nitrides the bowing was on average 0.1 eV off, and usually too small; and six alloys' interaction parameters lay on average 0.03 eV from those fitted to phase diagrams, usually above."}, "notes": ["The distances are means over each shared site's 4 nearest atoms.", "The formation energy is relative to fcc In, grey As and rhombohedral Sb.", "Our list of phases has no other structure of this formula, so none was compared."], "structure": {"cell": {"a": 6.247}, "sites": [["In", "4a", 0, 0, 0], [{"As": 0.622, "Sb": 0.378}, "4c", 0.25, 0.25, 0.25]], "relaxed_in": "r²SCAN+rVV10", "starting_structure": "one between the relaxed InAs and InSb, both begun in the structure of InAs, which is a measured one from the Crystallography Open Database"}, "values": {"band_gap_eV": 0.25, "band_gap_with_spin_orbit_eV": 0.09, "gap_type": "direct", "valence_top_at": "Γ", "conduction_bottom_at": "Γ", "bowing_at_this_x_eV": 0.67, "end_members_gaps_in_this_structure_eV": {"InAs": 0.43, "InSb": 0.37}, "mixing_energy_meV_per_atom": 16.4, "interaction_parameter_eV_per_shared_site": 0.139, "formation_energy_eV_per_atom": -0.284, "density_g_per_cm3": 5.65, "volume_Å3_per_atom": 30.47, "volume_above_vegards_law_percent": -0.1, "mean_nearest_neighbour_distances_Å": {"In–As": 2.65, "In–Sb": 2.8}}, "ground_state": {"method": "r²SCAN+rVV10", "program": "dft", "energy_above_hull_meV_per_atom": 16}, "notes_on_the_results": {"notes": ["The gap with spin–orbit coupling is HSE06's, less the 0.16 eV by which the coupling raises the valence top in r²SCAN+rVV10 in this cell.", "r²SCAN+rVV10's own gap comes to 0.07 eV, which is too near zero to be told.", "The structure is the supercell's average, in InAs's symmetry, and the atoms lie up to 0.25 Å from its sites. A learned potential took the relaxation's first steps, and DFT finished it."]}, "run_times": {"this_property": ["The learned potential PET-MAD, first guess at the structure, which DFT may not use, 2 runs (2 atoms): 10 to 11 s each on 4 vCPUs.", "r²SCAN+rVV10 single point, 10 runs (2 atoms): from 1 s (6×6×6 k-mesh, light settings) to 12 s (6×6×6 k-mesh, spin-polarised) on 4 vCPUs, summing to 44 s.", "r²SCAN+rVV10 relaxation, 2 runs (2 atoms, 4 steps): 8 s (11×11×11 k-mesh) and 22 s (12×12×12 k-mesh) on 4 vCPUs.", "r²SCAN+rVV10 relaxation (90 atoms, 2×2×2 k-mesh, 4 steps): 28 min on 16 vCPUs (Intel Xeon).", "r²SCAN+rVV10 single point with band energies, 8 runs (2 atoms): from 2 s (7×7×7 k-mesh, bands at 2 k-points) to 5 s (7×7×7 k-mesh, bands at 8 k-points) on 4 vCPUs, summing to 25 s.", "r²SCAN+rVV10 single point with band energies (90 atoms, 1 k-point, bands at 5 k-points): 11 min on 16 vCPUs (AMD EPYC).", "The learned potential PET-MAD, relaxations of the shaken end members, with the choice of their supercell (90 atoms): 35 s on 4 vCPUs (Intel Xeon).", "HSE06 single point with band energies, 4 runs (2 atoms, bands at 2 k-points): from 12 s (45 k-points) to 21 s (7×7×7 k-mesh) on 16 vCPUs, summing to 64 s.", "icet and the learned potential PET-MAD, search for a special quasirandom structure, and its relaxation to start DFT from (90 atoms): 42 s on 4 vCPUs (AMD EPYC).", "r²SCAN+rVV10+SOC single point with band energies, 2 runs (2 atoms, 45 k-points, bands at 2 k-points): 7 to 9 s each on 4 vCPUs (AMD EPYC).", "r²SCAN+rVV10+SOC single point with band energies (90 atoms, 1 k-point, bands at 1 k-point): 15 min on 32 vCPUs (AMD EPYC).", "HSE06 single point with unfolded bands (90 atoms, 1 k-point, bands at 2 k-points): 21 min on 32 vCPUs (AMD EPYC).", "Together these used 30 vCPU-hours.", "Its runs, timed or not, include those on its pure end members."]}}